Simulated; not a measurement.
{"formula": "CsHgI3", "space_group": "C2/m", "property": "electric field gradients and quadrupole couplings", "method": {"name": "r²SCAN+rVV10", "program": "dft", "known_error": "These runs use's own PAW data, which differ from the ground state's."}, "notes": ["The gradients are for atoms at rest. Vzz is the tensor's principal value of largest size. A coupling is the size of eQVzz/h, for the isotope's tabulated quadrupole moment Q (Stone, IAEA, INDC(NDS)-0833, 2021). A site's number counts its element's sites in the structure's order.", "Spin–orbit coupling is left out, which can move the gradients at and beside Hg and I. In our tests it moved some heavy elements' by next to nothing, and Bi's in Bi₂Se₃ by over half.", "We haven't compared a gradient at Hg with measurement, so the known error doesn't cover it.", "The remaining notes are on the crystal's structure and ground state.", "The gap of a halide in r²SCAN+rVV10 is typically 25 to 35% too narrow, by our tests.", "With spin–orbit coupling a gap in r²SCAN+rVV10 is usually too narrow, so it needn't be nearer the real one than the gap without."], "caution": "Some of these results are doubtful; see the notes after them.", "structure": {"cell": {"a": 13.384, "b": 11.314, "c": 5.955, "beta": 89.25}, "sites": [["Cs", "4i", 0.1935, 0, 0.7689], ["Hg", "4g", 0, 0.3249, 0], ["I", "4i", 0.3881, 0, 0.2566], ["I", "8j", 0.1332, 0.2081, 0.2684]], "relaxed_in": "r²SCAN+rVV10", "starting_structure": "a calculated one from the Alexandria database"}, "values": {"sites": {"Cs": {"Vzz_1e21_V_per_m2": 4.1, "asymmetry": 0.55, "isotope": "133Cs", "quadrupole_coupling_size_MHz": 0.34, "highest_NQR_line_MHz": 0.07}, "Hg": {"Vzz_1e21_V_per_m2": -16.1, "asymmetry": 0.88, "Vzz_axis": "at 29° to its shortest bond (to I)", "isotope": "201Hg", "quadrupole_coupling_size_MHz": 151, "highest_NQR_line_MHz": 84.4}, "I1": {"Vzz_1e21_V_per_m2": -38.8, "asymmetry": 0.11, "isotope": "127I", "quadrupole_coupling_size_MHz": 646, "highest_NQR_line_MHz": 193}, "I2": {"Vzz_1e21_V_per_m2": 54.3, "asymmetry": 0.12, "isotope": "127I", "quadrupole_coupling_size_MHz": 904, "highest_NQR_line_MHz": 270}}}, "ground_state": {"method": "r²SCAN+rVV10", "program": "dft", "energy_above_hull_meV_per_atom": 8, "magnetic_order": "none"}, "notes_on_the_results": {"notes": ["Where the asymmetry is near 1, Vzz's sign and axis say little."]}, "run_times": {"this_property": ["r²SCAN+rVV10 single point with electric field gradients (10 atoms, 96 k-points): 45 s on 4 vCPUs (Intel Xeon)."]}}